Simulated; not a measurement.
{"fragment": "Mo(CH3)Cl", "formula": "MoCH3Cl", "face": "Mo(321)", "about": "Part of a network of reactions for the thermal atomic layer deposition of Mo on itself. The slab was cut from the crystal at rev-vdW-DF2's lattice (a = 3.149 Å), and is 8.2 Å thick, with its lowest 45% of atoms held. It has narrow (110) terraces, between close-packed steps. In rev-vdW-DF2's tests of this slab with Cl, CO and an adatom, a finer k-mesh than the energies' moved an energy of adsorption by up to 0.02 eV (0.9%), a wider cell (where the site was the same) by 0.010 eV (0.5%), and more held layers by 0.007 eV (0.4%), where the percentages are of those energies' mean size.", "method": "Plane-wave PAW DFT. rev-vdW-DF2 made the structures and vibrations, from starts that learned potentials proposed, and r²SCAN+rVV10, optB88-vdW and RPBE are single points on those structures. optB88-vdW is close kin to rev-vdW-DF2, so their agreement shows little, and RPBE has no dispersion, so it binds large fragments too weakly. A star marks what is adsorbed. Each fragment is alone in its cell on a clean face, where a film that grows is crowded and rough. Energies are electronic, with no zero-point energy unless they say so. The slab is Mo66, with its lowest 30 atoms held, in a cell of 1.11 nm² by 25 Å, with a dipole correction. Its k-mesh is 2×2 shifted for structures and 3×3 for energies, which are extrapolated from a Gaussian smearing of 0.2 eV. Each energy had a search for lower electronic states. rev-vdW-DF2's also tested for a magnet, and the other methods have spin only where it found one. Free molecules and solids were relaxed in rev-vdW-DF2 too, in cells and meshes of their own, and each method has one cutoff for them and the slab. Atoms count as bonded within 1.22 times the sum of their covalent radii plus 0.1 Å, and hollows of different stacking aren't told apart. Wavenumbers are with the slab held still, so by the reduced mass the stretch of a bond to one of its atoms is too low, by up to about half where that atom is much the lighter.", "search": "The learned potential PET-MAD relaxed 112 starts, which were made by docking it at random sites. It then tried 64 changes to the lowest. Another learned potential relaxed 144 more starts. DFT relaxed 5 of the proposed structures.", "known_errors": ["Against 9 binding energies of H, O and small molecules on Ru, Rh and Ir, derived from measurements, the mean absolute error was 0.33 eV (29% of the mean size) in rev-vdW-DF2, 0.49 (43%) in r²SCAN+rVV10, 0.33 (29%) in optB88-vdW and 0.29 (25%) in RPBE. In rev-vdW-DF2, all of them were too strong. RPBE's error is mostly that of NH₃ and two alkanes, which it binds too weakly or not at all. In rev-vdW-DF2, 7 differences between them of over 0.2 eV (0.61 on average) were 25% off, and 100% had the right sign. So rev-vdW-DF2 missed our pass mark (0.2 eV and 25%, with differences under 50% off and 85% right in sign). Trends between faces are barely tested. No measured case had a halogen, a precursor or a large ligand, or was on Mo or a compound.", "In all 26 whole reactions that were checked against tabulated enthalpies (of metal halides, carbonyls and RuO₄), all four methods put the way from the gaseous precursor to the film too far uphill, by a mean 1.6 to 1.9 eV a molecule (47% to 57% of the mean size). Their spread doesn't show this error, and how it's shared among the steps is unknown.", "A random 75 early fragments were searched again, about three times as hard and from another seed. In rev-vdW-DF2 that found a state over 0.1 eV lower (3% of a mean formation energy) in 6 of them, by at most 0.8 eV. The larger ones among them had had about 50 to 65 starts on PET-MAD, where later ones have 112."], "first_starts_that_became_something_else_on_PET-MAD": {"Mo(CH3)* + Cl*": 19, "Mo* + CH3* + Cl*": 2, "MoCl* + CH3*": 2, "Mo(CH2)Cl* + H*": 1}, "formation_energy_eV": {"reaction": "Mo(solid) + CH4(g) + HCl(g) → Mo(CH3)Cl* + H2(g)", "rev-vdW-DF2": -1.8, "r²SCAN+rVV10": -1.99, "optB88-vdW": -1.83, "RPBE": -0.89, "range": "1.10 eV, 68% of their mean size (0.19 eV without RPBE)", "signs": "agree"}, "in_rev-vdW-DF2": {"bonded": "Mo to 6 Mo; C to 2 Mo; Cl to 1 Mo", "bonds_to_the_slab_Å": {"Mo1–Mo(s)": [2.41, 2.65, 2.72, 2.87, 2.94, 3.01], "C2–Mo(s)": [2.33, 2.4], "Cl6–Mo(s)": [2.55]}, "own_bonds_Å": {"Mo1–C2": 2.48, "C2–H3": 1.11, "C2–H4": 1.13, "C2–H5": 1.12, "Mo1–Cl6": 2.46}, "bader_charge_e": -0.77, "bader_charges_e": {"Mo1": 0.35, "C2": -0.53, "H3": 0.04, "H4": -0.01, "H5": -0.01, "Cl6": -0.61}, "work_function_eV": {"clean": 4.45, "with_it": 4.3}, "d_band_centre_of_the_bonded_atoms_when_clean_eV": -0.2, "largest_move_of_a_slab_atom_Å": 0.13, "wavenumbers_cm-1": "68 95 126 161 199 219 229 267 354 379 405 563 1218 1280 1345 2689 2732 2881", "poses_and_their_eV_above_it_on_the_structures_mesh": [["Mo to 6 Mo; C to 2 Mo; Cl to 1 Mo", 0.0], ["Mo to 6 Mo; C to 1 Mo; H to 1 Mo; Cl to 2 Mo", 0.01], ["Mo to 6 Mo; C to 1 Mo; H to 1 Mo; Cl to 2 Mo", 0.02], ["Mo to 6 Mo; C to 2 Mo; Cl to 2 Mo", 0.11]], "structure_Å": "Mo1 0.00 0.00 0.72; C2 -1.58 -1.43 1.99; H3 -1.48 -2.44 2.45; H4 -2.63 -1.13 2.25; H5 -0.93 -0.76 2.61; Cl6 -0.47 2.13 1.84; Mo(s) -0.84 0.15 -1.53; Mo(s) 1.20 -1.76 -1.41; Mo(s) 0.14 2.54 -0.61; Mo(s) 2.14 0.66 -0.69; Mo(s) -0.81 -2.52 0.08; Mo(s) -2.80 -0.64 0.07"}, "run_times": ["a search for a fragment's poses with the learned potential PET-MAD (72 atoms): 484 s on 16 vCPUs (Intel Xeon).", "relaxations with a learned potential, and not DFT (72 atoms): 17 s on one shared H100.", "rev-vdW-DF2 relaxation of a slab, 6 runs (66 to 72 atoms): 29 to 269 s each on 16 vCPUs (AMD EPYC, Intel Xeon).", "rev-vdW-DF2 single point on a slab, with a search for lower electronic states, 4 runs (66 to 72 atoms): 16 to 343 s each on 16 vCPUs (AMD EPYC).", "r²SCAN+rVV10 single point on a slab, with a search for lower electronic states, 2 runs (66 to 72 atoms): 117 to 377 s each on 16 vCPUs (AMD EPYC, Intel Xeon).", "optB88-vdW single point on a slab, with a search for lower electronic states, 2 runs (66 to 72 atoms): 36 to 53 s each on 16 vCPUs (AMD EPYC).", "RPBE single point on a slab, with a search for lower electronic states, 2 runs (66 to 72 atoms): 34 to 125 s each on 16 vCPUs (AMD EPYC, Intel Xeon).", "rev-vdW-DF2 force constants of an adsorbate by finite differences in the DFT code (72 atoms): 483 s on 16 vCPUs (AMD EPYC)."]}